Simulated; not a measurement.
{"formula": "Cr3C2", "space_group": "Pnma", "property": "the elastic constants, and the bulk, shear and Young's moduli", "method": {"name": "small strains, starting from the crystal as relaxed in rVV10", "program": "VASP 6.6.1", "run_in": "rVV10", "as_run": ["VASP strained the relaxed crystal, in rVV10."], "in_general": "The cell is strained slightly along each independent direction, its atoms are relaxed, and the elastic constants are read from the stresses, in the ground state's own method and magnetic order. The moduli are Hill's means for a dense polycrystal at 0 K. They say how a perfect crystal gives at first, and nothing of when it yields or breaks. Our DFT code, VASP or ABINIT gives the forces and stresses, and our own scripts fit the constants to them. Outside our DFT code they also relax the atoms, and they correct VASP's stress for its cutoff."}, "notes": ["VASP strained the relaxed crystal, in rVV10."], "structure": {"cell": {"a": 5.517, "b": 2.805, "c": 11.53}, "sites": [["Cr", "4c", 0.0164, 0.25, 0.097], ["Cr", "4c", 0.1849, 0.25, 0.7268], ["Cr", "4c", 0.3667, 0.25, 0.9315], ["C", "4c", 0.0989, 0.25, 0.2971], ["C", "4c", 0.2372, 0.25, 0.5488]], "relaxed_in": "rVV10", "starting_structure": "a measured one from the Crystallography Open Database"}, "values": {"bulk_modulus_in_GPa": 309, "shear_modulus_in_GPa": 162, "Young's_modulus_in_GPa": 414}, "notes_on_the_results": {"notes": ["Elastic constants in GPa (atoms relaxed under strains of about 2%, x along a and y in the plane of a and b): C₁₁ = 463, C₁₂ = 212, C₁₃ = 227, C₂₂ = 542, C₂₃ = 216, C₃₃ = 472, C₄₄ = 224, C₅₅ = 116, C₆₆ = 233.", "A polycrystal, by Hill's mean: bulk modulus 309 GPa, shear modulus 162 GPa, Young's modulus 414 GPa, Poisson's ratio 0.28."]}, "run_times": {"this_calculation": ["The learned potential PET-OMat, finite-difference Hessian to precondition DFT's relaxation, 6 runs (20 atoms): 13 to 14 s each on 4 vCPUs (AMD EPYC), summing to 79 s.", "VASP, rVV10 relaxation in a fixed cell for the elastic constants, 6 runs (20 atoms, 1,100 k-points): from 55 min (4 steps) to 2.0 h (7 steps) on 32 vCPUs (AMD EPYC), summing to 8.9 h.", "Together these used 286 vCPU-hours."]}}